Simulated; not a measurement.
{"formula": "NiPd8Al2", "space_group": "Immm", "property": "Bader charges", "method": {"name": "r²SCAN, with Bader's analysis of the density", "program": "our DFT code", "known_error": "In our tests on over 100 crystals, our DFT code's and VASP's mean charges of an element differed by 0.01 e in the median, and by about 0.3 e at most, in perchlorates, where our DFT code's match a calculation with all the electrons."}, "notes": ["Sites are numbered by element in the order of the structure's list, and are given only where an element's atoms differ by 0.05 e or more.", "A Bader charge is not an oxidation state: in a salt it's usually smaller, and in an alloy it also counts how the atoms share the space.", "Our own script averages the atoms' charges, and gives any maximum of the density on a bond between two like atoms of a non-metal or metalloid to those atoms.", "Electrons between the atoms, as in an electride, count as an atom's unless the density has a maximum there.", "The remaining notes are on the crystal's structure and ground state.", "r²SCAN can give a metal moments that are too large, or that the real one lacks, and can choose the wrong order."], "caution": "The crystal's structure or ground state is in some doubt; see the notes after the results.", "values": {"mean_charges_e": {"Ni": 0.37, "Pd": -0.53, "Al": 1.94}, "charges_of_unlike_sites_e": {"Pd1": -0.43, "Pd2": -0.32, "Pd3": -0.69}, "mean_basin_volumes_Å3": {"Ni": 11.3, "Pd": 17.3, "Al": 5.9}}, "structure": {"cell": {"a": 4.053, "b": 6.913, "c": 11.5}, "sites": [["Ni", "2a", 0, 0, 0], ["Pd", "4h", 0, 0.1914, 0.5], ["Pd", "4j", 0.5, 0, 0.1428], ["Pd", "8l", 0, 0.2799, 0.1588], ["Al", "4i", 0, 0, 0.3039]], "relaxed_in": "r²SCAN", "starting_structure": "a calculated one from the Alexandria database"}, "ground_state": {"method": "r²SCAN", "program": "our DFT code", "energy_above_hull_meV_per_atom": 58, "magnetic_order": "antiferromagnetic"}, "notes_on_the_results": {"notes": ["The remaining notes are on the crystal's structure and ground state.", "In its magnetic order, a distortion shifts atoms by up to 0.01 Å, which is averaged out in the structure that is given."]}, "run_times": {"this_property": ["Our DFT code, r²SCAN single point with Bader charges (22 atoms, 288 k-points, spin-polarised): 2.1 min on 16 vCPUs (AMD EPYC)."]}}